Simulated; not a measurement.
{"material": "amorphous Zr₈₀Hf₂₀ oxide", "family": "amorphous high-κ oxides", "design": {"base": "Zr", "second": "Hf", "second_percent": 20, "third": null, "third_percent": 0, "fourth": null, "fourth_percent": 0, "nitrogen": 0}, "nominal_atomic_percent": {"Hf": 6.67, "O": 66.67, "Zr": 26.67}, "method": "One cell of this glass, which learned potentials quenched from the melt and DFT then relaxed. One cell's values scatter about the glass's. Springs kept the hot anions from pairing. So fast a quench leaves more disorder than a real glass has, and the composition may really crystallise or unmix. VASP then calculated the cells in r²SCAN+rVV10 at one k-point, without spin. A cell counts as relaxed if no force is over 0.15 eV/Å. A learned potential proposes how the ions follow a strain or a field, and directions in which it slides are pinned. That can leave one cell's modulus a fifth too high. The moduli are Voigt's averages, an upper bound. Neighbours are counted within 1.32 times the cation's usual distance to its three nearest anions, and their means are over the cations. The mean bond length averages each kind of bond's median. The formation energy is from the elements' crystals and molecules, whose runs had their own cutoff and k-meshes, with no correction. The electrons' responses are plain r²SCAN's. The spectrum is of independent electrons on a finer mesh, with the empty bands raised by HSE06's shift. Tauc's line is fitted where α is 30,000 to 200,000 per cm, and no gap is given where it ends well below the cells' lowest transitions. The index is at 633 nm, from ε∞ in a finite field, with that spectrum's dispersion.", "check_against_measurements": {"summary": "Against measurements on dense films and bulk glasses of oxides and oxynitrides, this method's mean error, and its root-mean-square error in a change, were: density 1% low and 5% (45 cases); Young's modulus 18% low and 21% (29 cases); index 1% high and 3% (34 cases); dielectric constant κ 3% low and 37% (76 cases); Tauc gap 13% low and 23% (31 cases, and 1 with no value). Over amorphous materials of all sorts, they were 1% high and 2% for 50 bond lengths, and 1% high and 13% for 53 coordination numbers. No formation energy or thermal conductivity was compared.", "properties": {"density": {"bar": "met", "least_change_taken_as_resolved": "12%"}, "Young's modulus": {"bar": "missed, with an error in a change of 21% (23% among films), against a bar of 11% and 64% for predicting no change", "least_change_taken_as_resolved": "26%"}, "refractive index": {"bar": "missed, with an error in a change of 4.1% among films, against a bar of 3.5% and 19% for predicting no change", "least_change_taken_as_resolved": "7%"}, "dielectric constant κ": {"bar": "missed, with an error in a change of 37% (45% among films), against a bar of 15% and 90% for predicting no change", "least_change_taken_as_resolved": "57%"}, "Tauc gap": {"bar": "missed, with an error in a change of 23%, against a bar of 9% and 39% for predicting no change", "least_change_taken_as_resolved": "26%"}, "mean bond length": {"bar": "missed, with an error in a change of 2.7% among films, against a bar of 2% and 22% for predicting no change", "least_change_taken_as_resolved": "4%"}, "mean coordination number": {"bar": "missed, with an error in a change of 13% (15% among films), against a bar of 10% and 69% for predicting no change", "least_change_taken_as_resolved": "17%"}}}, "known_limit": "In the comparison with measurements, five of nine films with much La or Zr had a calculated κ of 1.6 to 1.8 times the measured one, though two of LaLuO₃ had a third too little. So a rise in κ that comes from adding either may not be real.", "atoms_in_the_cell": {"Hf": 7, "O": 68, "Zr": 27}, "density_g_per_cm3": 6.086, "youngs_modulus_gpa": 134.263, "mean_coordination": 6.353, "mean_bond_length_angstrom": 2.125, "formation_energy_ev_per_atom": -3.644, "static_dielectric_constant": 21.342, "refractive_index": 2.144, "tauc_gap_ev": 5.091, "bulk_modulus_gpa": 121.7, "shear_modulus_gpa": 51.007, "electronic_dielectric_constant": 4.441, "hse06_gap_between_levels_at_gamma_ev": 4.945, "failures": [], "structure_from_the_learned_potential": {"cubic_cell_side_angstrom": 10.977, "positions_angstrom": {"Hf": [[1.603, 2.764, 4.26], [5.904, 5.561, 2.683], [4.795, 10.543, 10.732], [1.995, 10.323, 4.91], [2.211, 10.132, 1.734], [0.987, 5.454, 6.745], [8.218, 9.907, 8.866]], "O": [[8.786, 7.959, 2.725], [10.577, 6.502, 5.724], [5.199, 3.944, 1.812], [6.839, 9.02, 7.755], [8.589, 8.159, 5.309], [2.454, 6.414, 5.213], [5.847, 7.935, 5.61], [5.805, 1.393, 3.107], [4.819, 2.984, 6.33], [2.383, 2.745, 1.278], [10.655, 3.025, 0.761], [10.122, 10.27, 8.162], [2.944, 9.174, 0.041], [7.261, 5.574, 0.668], [7.216, 10.099, 2.316], [1.908, 4.147, 10.205], [10.115, 5.548, 0.051], [10.827, 2.565, 3.457], [1.094, 3.802, 5.787], [0.976, 7.345, 7.682], [1.882, 4.602, 3.155], [7.851, 5.034, 3.123], [5.796, 1.412, 0.411], [5.411, 8.567, 0.387], [10.551, 4.931, 8.208], [7.504, 3.699, 7.837], [0.469, 8.241, 9.84], [9.476, 0.028, 3.256], [8.378, 2.212, 1.926], [5.383, 0.658, 7.172], [9.411, 0.253, 0.394], [3.025, 5.256, 7.387], [10.01, 1.902, 6.859], [6.406, 7.578, 2.646], [7.128, 2.376, 5.053], [1.05, 0.552, 0.597], [9.192, 7.961, 7.882], [7.982, 6.206, 8.969], [4.224, 9.887, 8.82], [3.551, 2.12, 3.86], [1.48, 10.705, 9.241], [3.99, 10.504, 5.294], [0.202, 7.264, 3.413], [6.888, 10.33, 10.436], [3.693, 1.279, 10.099], [1.303, 0.311, 3.165], [2.406, 8.89, 3.315], [8.199, 1.059, 8.966], [10.286, 5.051, 2.554], [1.915, 6.383, 1.122], [4.933, 5.828, 10.502], [3.671, 8.127, 7.089], [2.337, 2.117, 8.115], [8.875, 8.706, 10.431], [5.836, 5.806, 7.397], [4.98, 3.651, 9.14], [0.069, 9.537, 4.932], [10.962, 1.901, 9.251], [2.919, 6.989, 9.575], [5.383, 5.285, 4.676], [8.062, 3.374, 10.407], [1.494, 9.786, 6.896], [4.08, 6.62, 2.414], [6.712, 10.646, 4.912], [8.059, 5.575, 5.712], [1.571, 1.152, 5.659], [0.31, 9.28, 1.331], [3.95, 0.062, 1.578]], "Zr": [[5.058, 9.61, 6.916], [3.426, 5.05, 9.303], [7.709, 1.035, 3.558], [7.08, 8.807, 4.102], [7.529, 7.072, 6.99], [4.344, 2.194, 1.834], [10.672, 8.473, 6.605], [7.729, 1.36, 10.962], [5.088, 1.348, 5.049], [6.651, 4.072, 6.046], [2.16, 6.663, 3.242], [1.033, 4.522, 1.26], [10.576, 1.336, 1.963], [9.325, 2.857, 8.359], [10.396, 9.109, 3.067], [3.79, 7.272, 0.467], [2.316, 8.778, 8.727], [7.338, 8.656, 0.998], [10.112, 6.638, 9.405], [8.816, 4.357, 1.308], [9.409, 6.204, 3.991], [0.658, 0.834, 7.518], [6.713, 4.875, 9.733], [4.278, 6.419, 6.103], [4.312, 2.015, 8.178], [1.773, 2.018, 10.279], [10.874, 10.075, 10.408]]}}, "structure_relaxed_by_dft": {"cubic_cell_side_angstrom": 10.941, "positions_angstrom": {"Hf": [[1.595, 2.732, 4.221], [5.877, 5.538, 2.676], [4.79, 10.502, 10.699], [1.993, 10.285, 4.898], [2.211, 10.116, 1.741], [0.981, 5.416, 6.73], [8.201, 9.88, 8.828]], "O": [[8.732, 7.872, 2.689], [10.542, 6.465, 5.711], [5.198, 3.928, 1.778], [6.817, 9.004, 7.728], [8.59, 8.145, 5.268], [2.432, 6.403, 5.212], [5.828, 7.903, 5.595], [5.797, 1.378, 3.088], [4.806, 2.989, 6.314], [2.358, 2.735, 1.288], [10.613, 3.005, 0.745], [10.103, 10.241, 8.122], [2.93, 9.164, 0.044], [7.253, 5.604, 0.667], [7.221, 10.05, 2.312], [1.896, 4.139, 10.17], [10.094, 5.524, 0.032], [10.755, 2.564, 3.457], [1.098, 3.78, 5.751], [0.927, 7.295, 7.697], [1.86, 4.585, 3.142], [7.811, 4.985, 3.125], [5.781, 1.397, 0.386], [5.391, 8.532, 0.379], [10.492, 4.878, 8.179], [7.473, 3.693, 7.82], [0.491, 8.223, 9.841], [9.465, 0.023, 3.254], [8.352, 2.195, 1.911], [5.349, 0.657, 7.146], [9.381, 0.23, 0.391], [3.008, 5.226, 7.365], [9.975, 1.924, 6.835], [6.349, 7.559, 2.642], [7.112, 2.364, 5.039], [1.061, 0.544, 0.599], [9.155, 7.962, 7.851], [7.965, 6.197, 8.925], [4.215, 9.853, 8.794], [3.56, 2.139, 3.844], [1.486, 10.698, 9.205], [3.985, 10.463, 5.256], [0.186, 7.226, 3.413], [6.886, 10.269, 10.41], [3.675, 1.275, 10.076], [1.362, 0.388, 3.168], [2.387, 8.865, 3.313], [8.16, 1.047, 8.929], [10.25, 5.032, 2.529], [1.888, 6.384, 1.117], [4.925, 5.823, 10.479], [3.653, 8.095, 7.067], [2.314, 2.139, 8.086], [8.871, 8.637, 10.385], [5.812, 5.784, 7.402], [4.967, 3.644, 9.128], [0.077, 9.503, 4.886], [10.901, 1.887, 9.234], [2.924, 6.975, 9.537], [5.372, 5.266, 4.662], [8.042, 3.374, 10.369], [1.494, 9.732, 6.866], [4.056, 6.581, 2.408], [6.691, 10.608, 4.911], [8.036, 5.567, 5.706], [1.574, 1.148, 5.649], [0.309, 9.268, 1.349], [3.965, 0.049, 1.589]], "Zr": [[5.042, 9.579, 6.881], [3.416, 5.035, 9.279], [7.698, 1.032, 3.55], [7.046, 8.777, 4.086], [7.495, 7.058, 6.983], [4.329, 2.174, 1.821], [10.633, 8.44, 6.56], [7.712, 1.347, 10.914], [5.075, 1.344, 5.028], [6.631, 4.052, 6.024], [2.139, 6.634, 3.24], [1.019, 4.514, 1.24], [10.545, 1.33, 1.966], [9.321, 2.915, 8.343], [10.318, 9.045, 3.048], [3.767, 7.257, 0.468], [2.315, 8.76, 8.696], [7.324, 8.589, 0.978], [10.089, 6.65, 9.377], [8.782, 4.339, 1.299], [9.36, 6.155, 3.988], [0.633, 0.841, 7.484], [6.683, 4.874, 9.691], [4.257, 6.386, 6.092], [4.287, 2.022, 8.153], [1.753, 2.01, 10.239], [10.85, 10.049, 10.375]]}}, "run_times": ["melt and quench on the learned potential PET-MAD-S 1.6, 6 runs (99 to 102 atoms): 3,690 to 4,218 s each on 4 vCPUs (Intel Xeon).", "r²SCAN+rVV10 relaxation in VASP, 6 runs (99 to 102 atoms): 274 to 794 s each on 16 vCPUs (AMD EPYC, Intel Xeon).", "r²SCAN response to a field in VASP, 4 runs (99 to 102 atoms): 1,577 to 2,587 s each on 16 vCPUs (AMD EPYC, Intel Xeon).", "r²SCAN+rVV10 force constants in VASP, 4 runs (99 to 102 atoms): 480 to 812 s each on 16 vCPUs (AMD EPYC, Intel Xeon).", "r²SCAN+rVV10 elastic constants in VASP, 6 runs (99 to 102 atoms): 748 to 1,606 s each on 16 vCPUs (AMD EPYC, Intel Xeon).", "HSE06 levels in VASP, 4 runs (99 to 102 atoms): 163 to 240 s each on 16 vCPUs (AMD EPYC, Intel Xeon).", "r²SCAN optical spectrum in VASP, 4 runs (99 to 102 atoms): 651 to 999 s each on 16 vCPUs (Intel Xeon)."]}